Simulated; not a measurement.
{"formula": "C10H8Br2Cl2CuN2", "space_group": "P2_1/c", "property": "band gap", "method": {"name": "HSE06, without phonons or spin–orbit coupling", "program": "dft", "known_error": "In our tests on 44 magnetic insulators of 3d metals, HSE06 missed the measured gap, mostly an edge of absorption, by 0.7 eV on average, and was usually too wide."}, "notes": ["Whether the gap is direct is judged in the zone of the magnetic cell, which is twice as large as the crystal's primitive cell and folds its bands.", "Excitations within a partly filled d shell can absorb light far below this gap.", "The remaining notes are on the crystal's structure and ground state.", "r²SCAN binds monovalent Cu in halides too weakly against divalent Cu and the metal, by 0.3 to 0.5 eV for each Cu atom in our tests against measurement. So it makes the real CuCl, CuBr and CuI unstable, and halides with less Cu too stable.", "r²SCAN+rVV10 can choose the wrong magnetic order, or give one to a crystal that really has none."], "structure": {"cell": {"a": 3.791, "b": 13.774, "c": 11.903, "beta": 90.66}, "sites": [["N", "4e", 0.0038, 0.1395, 0.9556], ["H", "4e", 0.009, 0.0912, 0.3652], ["H", "4e", 0.2177, 0.6077, 0.6985], ["H", "4e", 0.2256, 0.1823, 0.1068], ["H", "4e", 0.232, 0.7188, 0.2617], ["Cu", "2a", 0, 0, 0], ["C", "4e", 0.0072, 0.1667, 0.3909], ["C", "4e", 0.12, 0.6658, 0.6457], ["C", "4e", 0.1277, 0.2074, 0.0261], ["C", "4e", 0.134, 0.1956, 0.4954], ["C", "4e", 0.1248, 0.7381, 0.1801], ["Br", "4e", 0.3088, 0.104, 0.6004], ["Cl", "4e", 0.361, 0.5358, 0.3514]], "relaxed_in": "r²SCAN+rVV10", "starting_structure": "a measured one from the Crystallography Open Database"}, "values": {"band_gap_eV": 3.43, "gap_type": "direct", "least_direct_gap_eV": 3.43, "sizes_of_the_largest_moments_within_atomic_spheres_μB": {"Cu": 0.68}}, "ground_state": {"method": "r²SCAN+rVV10", "program": "dft", "energy_above_hull_meV_per_atom": 294, "band_gap_eV": 1.55, "magnetic_order": "antiferromagnetic"}, "run_times": {"this_property": ["HSE06 single point with band energies (100 atoms, 4 k-points, bands at 6 k-points, spin-polarised): 5.9 min on 32 vCPUs (Intel Xeon)."]}}